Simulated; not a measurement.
{"formula": "Y6SnGe2S3", "space_group": "C2/m", "property": "orbital make-up of the electronic states", "method": {"name": "r²SCAN, with Löwdin's projections of the states", "program": "our DFT code", "known_error": "In our tests on 61 crystals, our DFT code and VASP agreed within 0.05 eV on a centre and 1 point on a share nine times in ten, but another choice of orbitals often changes a share by 10 to 60% of itself, and typically moves a centre by 0.1 eV, or by 0.3 for an early metal's d and 0.7 for a metal's p."}, "notes": ["Our DFT code projects the states on free atoms' orbitals, made orthogonal by Löwdin's method, and our own script averages over energy, so counts and shares are approximate.", "A shell's centre is the mean energy of the middle 80% of its filled states, over all its element's atoms, and its marks are the means around their 10% and 90% points. Its count includes its share of the bonds, so a formally empty shell has one too.", "Energies are from the Fermi level, and states are counted down to −17 eV. A shell may have gaps between its marks, so its centre is a mean and needn't be a level. Weight in a distant band can pull a mark far out, and the centre too.", "Densities of states are of both spins, and are converged to about 5%, except beside narrow peaks and in dips. Those at the Fermi level are averaged over about 0.1 eV, so beside a steep edge they take in its tail.", "The rest of the states lies in shells that aren't named, such as most elements' outer s, or in no orbital, as between the atoms. Most metals' empty p shells aren't projected on, so their neighbours' counts and shares take in part of that weight.", "The d shell of Y is wide enough to take in part of the neighbours' states, so its weight in the filled states and at the Fermi level can be too high.", "These states are calculated without spin–orbit coupling, which would split Sn 5p."], "structure": {"cell": {"a": 17.897, "b": 4.07, "c": 8.245, "beta": 103.36}, "sites": [["Y", "4i", 0.1694, 0, 0.5806], ["Y", "4i", 0.1714, 0, 0.0911], ["Y", "4i", 0.501, 0, 0.2648], ["Sn", "2a", 0, 0, 0], ["Ge", "4i", 0.3337, 0, 0.6662], ["S", "2c", 0, 0, 0.5], ["S", "4i", 0.333, 0, 0.168]], "relaxed_in": "r²SCAN", "starting_structure": "a calculated one from the Alexandria database"}, "values": {"filled_shells": {"Y 4d": {"electrons_per_atom": 2.0, "centre_eV": -2.75, "lower_mark_eV": null, "upper_mark_eV": -0.5}, "Sn 5s": {"electrons_per_atom": 1.3, "centre_eV": -7.16, "lower_mark_eV": -7.8, "upper_mark_eV": -5.7}, "Sn 5p": {"electrons_per_atom": 3.1, "centre_eV": -1.5, "lower_mark_eV": -3.1, "upper_mark_eV": -0.4}, "Ge 4s": {"electrons_per_atom": 1.4, "centre_eV": -7.95, "lower_mark_eV": -8.4, "upper_mark_eV": -6.8}, "Ge 4p": {"electrons_per_atom": 3.2, "centre_eV": -1.53, "lower_mark_eV": -2.7, "upper_mark_eV": -0.5}, "S 3p": {"electrons_per_atom": 4.7, "centre_eV": -4.56, "lower_mark_eV": -5.3, "upper_mark_eV": -3.6}}, "states_at_the_fermi_level_per_eV_per_atom": 0.22, "mean_states_per_eV_per_atom_in_ranges_from_the_fermi_level": {"−1.5 to 0 eV": 0.54, "−0.3 to 0 eV": 0.29, "0 to 0.3 eV": 0.18, "0 to 1.5 eV": 0.3}, "shares_at_the_fermi_level_percent": {"Y 4d": 59, "Ge 4p": 17, "Sn 5p": 16, "S 3p": 4, "the rest": 3}, "states_at_the_fermi_level_per_eV_per_atom_of_its_element": {"Y 4d": 0.27, "Sn 5s": 0.001, "Sn 5p": 0.43, "Ge 4s": 0.001, "Ge 4p": 0.23, "S 3p": 0.04}}, "ground_state": {"method": "r²SCAN", "program": "our DFT code", "energy_above_hull_meV_per_atom": 72, "magnetic_order": "none"}, "notes_on_the_results": {"notes": ["Part of Y 4d lies far down, among the s bands, which pull its lower mark down to −8.3 eV, so that isn't given as a value.", "Within 1.5 eV of the Fermi level the density of states, per eV and atom and averaged over about 0.1 eV, is highest (0.96) at the lower end of that range. Within 1.5 eV of the Fermi level it is lowest (0.18) at +0.15 eV."]}, "run_times": {"this_property": ["Our DFT code, r²SCAN single point with density of states (12 atoms, 405 k-points, 2,312-point k-mesh for the density of states): 87 s on 16 vCPUs (AMD EPYC)."]}}